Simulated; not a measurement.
{"formula": "V6RuGe", "space_group": "Pm-3", "property": "Bader charges", "method": {"name": "r²SCAN, with Bader's analysis of the density", "program": "our DFT code", "known_error": "In our tests on over 100 crystals, our DFT code's and VASP's mean charges of an element differed by 0.01 e in the median, and by about 0.3 e at most, in perchlorates, where our DFT code's match a calculation with all the electrons."}, "notes": ["A Bader charge is not an oxidation state: in a salt it's usually smaller, and in an alloy it also counts how the atoms share the space.", "Our own script averages the atoms' charges, and gives any maximum of the density on a bond between two like atoms of a non-metal or metalloid to those atoms.", "Electrons between the atoms, as in an electride, count as an atom's unless the density has a maximum there."], "structure": {"cell": {"a": 4.738}, "sites": [["V", "6f", 0.2471, 0, 0.5], ["Ru", "1a", 0, 0, 0], ["Ge", "1b", 0.5, 0.5, 0.5]], "relaxed_in": "r²SCAN", "starting_structure": "a calculated one, made by putting other elements into a structure from the Materials Project or the Crystallography Open Database and relaxing it with the learned potential PET-OMat"}, "values": {"mean_charges_e": {"V": 0.57, "Ru": -2.0, "Ge": -1.39}, "mean_basin_volumes_Å3": {"V": 11.2, "Ru": 20.5, "Ge": 18.4}}, "ground_state": {"method": "r²SCAN", "program": "our DFT code", "energy_above_hull_meV_per_atom": 31, "magnetic_order": "none"}, "run_times": {"this_property": ["Our DFT code, r²SCAN single point with Bader charges (8 atoms, 864 k-points): 18 s on 4 vCPUs (AMD EPYC)."]}}